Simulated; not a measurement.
{"formula": "CsNaPbO3", "space_group": "Cmcm", "property": "Bader charges", "method": {"name": "r²SCAN, with Bader's analysis of the density", "program": "our DFT code", "known_error": "In our tests on over 100 crystals, our DFT code's and VASP's mean charges of an element differed by 0.01 e in the median, and by about 0.3 e at most, in perchlorates, where our DFT code's match a calculation with all the electrons."}, "notes": ["A Bader charge is not an oxidation state: in a salt it's usually smaller, and in an alloy it also counts how the atoms share the space.", "Our own script averages the atoms' charges, and gives any maximum of the density on a bond between two like atoms of a non-metal or metalloid to those atoms.", "The values leave out spin–orbit coupling.", "The remaining notes are on the crystal's structure and ground state.", "The gap in r²SCAN is typically 20 to 30% too narrow, by our tests."], "values": {"mean_charges_e": {"Cs": 0.83, "Na": 0.88, "Pb": 1.94, "O": -1.22}, "mean_basin_volumes_Å3": {"Cs": 33.6, "Na": 8.7, "Pb": 16.0, "O": 17.4}}, "structure": {"cell": {"a": 6.194, "b": 11.79, "c": 6.044}, "sites": [["Cs", "4c", 0, 0.2349, 0.25], ["Na", "4c", 0, 0.9257, 0.25], ["Pb", "4c", 0, 0.5587, 0.25], ["O", "4c", 0, 0.7312, 0.25], ["O", "8e", 0.2706, 0, 0]], "relaxed_in": "r²SCAN", "starting_structure": "a calculated one from the Alexandria database"}, "ground_state": {"method": "r²SCAN", "program": "our DFT code", "energy_above_hull_meV_per_atom": 38, "magnetic_order": "none"}, "run_times": {"this_property": ["Our DFT code, r²SCAN single point with Bader charges (12 atoms, 200 k-points): 31 s on 4 vCPUs (Intel Xeon)."]}}